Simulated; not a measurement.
{"formula": "KLaGeSe4", "space_group": "P2_1", "property": "large polarons", "method": {"name": "r²SCAN+rVV10, by Fröhlich's model and Feynman's solution of it, from the band masses, the Born charges and the vibrations at Γ, with the response to a field in r²SCAN", "program": "dft", "known_error": "In our tests on six simple semiconductors and halides, the electrons' coupling lay within 20% of the value that follows from measurements in five (listed by Devreese, arXiv:cond-mat/0004497) and was half of it in CuCl (whose measured phonon we took from memory), and holes, edges of d or f bands and compounds of Pb, Bi or Po weren't tested."}, "notes": ["Spin–orbit coupling is left out. Where an edge is made of the levels of Se, other than s levels, it can change that carrier's mass severalfold, and the other values change with the mass.", "Masses are in electron masses, at the polar phonons' energy from each band edge, and α is the Fröhlich coupling. The model leaves out short-range forces, which can trap a carrier whatever its α.", "Here k is in the reciprocal vectors of the cell that is given.", "The remaining notes are on the crystal's structure and ground state.", "The gap in r²SCAN+rVV10 is typically 20 to 30% too narrow, by our tests."], "values": {"electron_frohlich_coupling": null, "electron_polaron_binding_meV": null, "electron_polaron_mass_m_e": null, "hole_frohlich_coupling": 2.37, "hole_polaron_binding_meV": 50, "hole_polaron_mass_m_e": 1.3, "mean_longitudinal_polar_phonon_meV": 20}, "structure": {"cell": {"a": 6.903, "b": 7.039, "c": 8.914, "beta": 107.88}, "sites": [["K", "2a", 0.2432, 0, 0.4375], ["La", "2a", 0.2673, 0.0075, 0.9447], ["Ge", "2a", 0.2837, 0.4773, 0.1867], ["Se", "2a", 0.0844, 0.4312, 0.9218], ["Se", "2a", 0.0863, 0.4733, 0.3558], ["Se", "2a", 0.4707, 0.7332, 0.7632], ["Se", "2a", 0.4889, 0.7506, 0.2236]], "relaxed_in": "r²SCAN+rVV10", "starting_structure": "a calculated one from the Materials Project"}, "ground_state": {"method": "r²SCAN+rVV10", "program": "dft", "energy_above_hull_meV_per_atom": 0, "magnetic_order": "none"}, "notes_on_the_results": {"notes": ["ε∞ is 5.34 and ε₀ is 10.7, and 1/ε∞ − 1/ε₀, as a mean over directions, is 0.0921. The longitudinal polar modes that screen most lie between 9 and 37 meV. One mean stands for them only roughly.", "Electrons, at the zone-boundary point k = (0.5, 0, 0): the conductivity mass is 0.79, and α uses ⟨√m⟩² = 0.89. Summed over the polar modes, α is 2.31, and with a mean phonon of 20 meV the length √(ħ/2mω) is 14.6 Å. The polaron is bound by 47.6 meV, and its mass is 1.4. With the band's anisotropy, the coupling adds to the polaron's mass, to first order, as α = 2.77 would in a round band. By direction and band, the masses run from about 0.43 to 2.9 or more, so one mass stands for them only roughly. None of these numbers for the electrons counts as a value, since in r²SCAN+rVV10 another valley at a point near k = (0.06, 0, −0.24), or a flat stretch of the band, lies within 0.05 eV of their edge, and the model leaves that out.", "Holes, at Γ: the conductivity mass is 0.57, and α uses ⟨√m⟩² = 0.98. Summed over the polar modes, α is 2.37, and with a mean phonon of 21 meV the length √(ħ/2mω) is 13.7 Å. The polaron is bound by 50.3 meV, and its mass is 1.3. With the band's anisotropy, the coupling adds to the polaron's mass, to first order, as α = 4.04 would in a round band. By direction and band, the masses run from about 0.19 to 5.3 or more, so one mass stands for them only roughly.", "Each band within 0.12 eV of an edge is calculated out to 0.4 Å⁻¹ from it, and interpolated smoothly between the calculated directions. The conductivity mass is from the carriers' mean squared speed in those bands, by Boltzmann's weights. Their kT is set to two fifths of the phonons' energy, so that a parabolic band's current would be carried at that energy.", "For the coupling and the range of masses, a band is taken as a parabola in each direction, which understates α and the polaron's mass where it flattens further out. Where it doesn't reach the phonons' energy, the parabola is fitted where it comes nearest to that, and is rough. In the coupling, a split-off band counts by its Boltzmann factor at 300 K, or is left out if it's over 0.04 eV away and flat in some direction. A polaron's mass is the conductivity mass times the factor that Feynman's whole solution gives for the ellipsoid that best fits its band."]}, "run_times": {"this_property": ["r²SCAN+rVV10 finite-difference Γ-point phonons with their ground state (14 atoms, 36 k-points): 3.6 min on 16 vCPUs (AMD EPYC).", "r²SCAN DFPT permittivity and Born charges with their ground state (14 atoms, 36 k-points, 100-point k-mesh for the density and further k-points of its own for the field's response): 5.6 min on 16 vCPUs (Intel Xeon).", "r²SCAN+rVV10 single point with band energies, 2 runs (14 atoms, 24 k-points, bands at 105 k-points): 20 to 49 s each on 16 vCPUs.", "r²SCAN+rVV10 single point with band energies, 3 runs (14 atoms, 24 k-points): from 28 s (bands at 1 k-point) to 55 s (bands at 11 k-points) on 4 vCPUs (Intel Xeon), summing to 2.2 min.", "Together these used 2.9 vCPU-hours."]}}